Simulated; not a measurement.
{"step": "cyclo[CH(O)CHCHCHCH]* → CHCHCHCHCHO*", "face": "Mo(110)", "about": "Part of a network of reactions for the thermal atomic layer deposition of Mo on itself. The slab was cut from the crystal at rev-vdW-DF2's lattice (a = 3.149 Å), and is 6.7 Å thick, with its lowest 50% of atoms held. In rev-vdW-DF2's tests of this slab with Cl, CO and an adatom, a finer k-mesh than the energies' moved an energy of adsorption by up to 0.03 eV (1.5%), a wider cell (where the site was the same) by 0.02 eV (0.8%), and more held layers by 0.02 eV (0.9%), where the percentages are of those energies' mean size. ", "method": "Plane-wave PAW DFT in our DFT code. rev-vdW-DF2 made the structures and vibrations, from starts that learned potentials proposed, and r²SCAN+rVV10, optB88-vdW and RPBE are single points on those structures. optB88-vdW is close kin to rev-vdW-DF2, so their agreement shows little, and RPBE has no dispersion, so it binds large fragments too weakly. A star marks what is adsorbed. Each fragment is alone in its cell on a clean face, where a film that grows is crowded and rough. Energies are electronic, with no zero-point energy unless they say so. The slab is Mo64, with its lowest 32 atoms held, in a cell of 1.12 nm² by 22.5 Å, with a dipole correction. Its k-mesh is 2×2 shifted for structures and 3×3 for energies, which are extrapolated from a Gaussian smearing of 0.2 eV. Each energy had a search for lower electronic states. rev-vdW-DF2's also tested for a magnet, and the other methods have spin only where it found one. Wavenumbers are with the slab held still, so by the reduced mass the stretch of a bond to one of its atoms is too low, by up to about half where that atom is much the lighter. Reactants and products are each at their lowest found, and apart, from runs that aren't among those timed here. Atoms count as bonded within 1.22 times the sum of their covalent radii plus 0.1 Å, and hollows of different stacking aren't told apart.", "search": "The learned potential PET-MAD began 18 scans and 40 guesses with the bonds half made, and refined the lowest, which it also tried at 24 other places. Another learned potential climbed from 32 copies of the lowest tops. DFT tried 3 of the lowest paths, and a lower one may exist. Moves between sites and conformers are taken to be faster than the step. One calculator jumped between all these structures, which is the likely cause of any warning on its trajectory's energy.", "known_errors": ["Against 15 barriers of small molecules on Ru, Rh, Ir and NiAl, derived from measurements (three are those of functionals that match molecular beams, one of them RPBE), the mean absolute error was 0.41 eV (46% of the mean size) in rev-vdW-DF2, 0.50 (55%) in r²SCAN+rVV10, 0.35 (39%) in optB88-vdW and 0.16 (18%) in RPBE. On average rev-vdW-DF2 put the 7 from the gas 0.56 eV (77%) too low, the 5 splittings on the surface 0.29 eV (31%) too low and the 3 recombinations 0.28 eV (22%) too high. In rev-vdW-DF2, 29 differences between them of over 0.2 eV (0.87 on average) were 58% off, and 86% had the right sign. So rev-vdW-DF2 missed our pass mark (0.2 eV and 25%, with differences under 50% off and 85% right in sign). RPBE met it. Trends between faces are barely tested. No measured case had a halogen, a precursor or a large ligand, or was on Mo or a silicide.", "A random 162 steps were searched again on PET-MAD alone, about three times as hard and from another seed. In rev-vdW-DF2 its top was over 0.1 eV lower (about 14% of a typical barrier) in 24, and that much higher in 11. Only 10 of the lower ones were converged saddles that lead to the products, and those were at most 0.5 eV lower.", "As a test of the program alone, VASP made r²SCAN+rVV10 single points on the same structures for 1099 steps of smaller fragments without spin. Its barriers differed from our DFT code's by a mean 0.004 eV (0.6% of their mean size), and by at most 0.03."], "outcome": "The top is a saddle that was converged on DFT's forces, with a negative curvature along its mode. DFT relaxations from its two sides gave the structures before and after it. Those could stop at 0.05 eV/Å, so either may be a shelf and no true minimum.", "top_above_the_reactants_eV": {"rev-vdW-DF2": 0.65, "r²SCAN+rVV10": 0.61, "optB88-vdW": 0.72, "RPBE": 0.79, "range": "0.18 eV, 26% of their mean size (0.11 eV without RPBE)"}, "reaction_energy_eV": {"rev-vdW-DF2": -0.45, "r²SCAN+rVV10": -0.54, "optB88-vdW": -0.4, "RPBE": -0.37, "range": "0.17 eV, 39% of their mean size (0.14 eV without RPBE)", "signs": "agree"}, "rates": {"about": "By transition-state theory, at kT/h over the highest in free energy of the top and the two sides, with no tunnelling, diffusion or count of equivalent paths. Where two fragments meet, a constant is per site, and is to be multiplied by both coverages. The adsorbate's atoms vibrate harmonically on a rigid slab, with imaginary modes and those under 50 cm⁻¹ raised to that, which understates the entropy of what is loosely bound.", "°C": [200, 300, 400], "forward": {"rev-vdW-DF2_zero_point_change_to_the_top_eV": -0.1, "rev-vdW-DF2_prefactor_over_the_top_at_300_°C_per_s": "6.6e+12", "log10_rate_constant_per_s": {"rev-vdW-DF2": [7.0, 8.0, 8.8], "r²SCAN+rVV10": [7.4, 8.4, 9.1], "optB88-vdW": [6.2, 7.4, 8.3], "RPBE": [5.5, 6.8, 7.8], "range": [1.9, 1.6, 1.3], "range_without_RPBE": [1.2, 1.0, 0.8]}}, "backward": {"rev-vdW-DF2_zero_point_change_to_the_top_eV": -0.04, "rev-vdW-DF2_prefactor_over_the_top_at_300_°C_per_s": "6.9e+12", "log10_rate_constant_per_s": {"rev-vdW-DF2": [1.6, 3.6, 5.0], "r²SCAN+rVV10": [0.9, 3.1, 4.6], "optB88-vdW": [1.2, 3.3, 4.8], "RPBE": [0.9, 3.0, 4.5], "range": [0.7, 0.6, 0.5], "range_without_RPBE": [0.7, 0.5, 0.4]}}}, "in_rev-vdW-DF2": {"apart": {"cyclo[CH(O)CHCHCHCH]*": "O to 2 Mo; C to 1 Mo (×2); C to 3 Mo; C to 2 Mo", "CHCHCHCHCHO*": "C to 3 Mo; H to 1 Mo; C to 1 Mo; C to 2 Mo (×3); O to 2 Mo"}, "along_the_path": {"before": {"eV_against_the_top_on_the_structures_mesh": -0.26, "parting_C2–C4_Å": 1.57, "bonded": "O to 3 Mo; C to 1 Mo (×2); C to 2 Mo (×3)"}, "top": {"eV_against_the_top_on_the_structures_mesh": 0.0, "parting_C2–C4_Å": 1.94, "bonded": "O to 3 Mo; C to 1 Mo (×2); C to 3 Mo; C to 2 Mo (×2)"}, "after": {"eV_against_the_top_on_the_structures_mesh": -0.76, "parting_C2–C4_Å": 2.74, "bonded": "O to 2 Mo; C to 1 Mo (×2); C to 3 Mo; C to 2 Mo (×2); H to 1 Mo"}}, "at_the_top": {"bonds_to_the_slab_Å": {"O1–Mo(s)": [2.17, 2.28, 2.3], "C2–Mo(s)": [2.26], "C4–Mo(s)": [2.27, 2.33, 2.46], "C6–Mo(s)": [2.36, 2.43], "C8–Mo(s)": [2.18], "C10–Mo(s)": [2.34, 2.43]}, "own_bonds_Å": {"O1–C2": 1.41, "C4–C6": 1.51, "C6–C8": 1.49, "C2–C10": 1.49, "C8–C10": 1.49}, "bader_charge_e": -1.81, "bader_charges_e": {"O1": -1.12, "C2": 0.4, "C4": -0.52, "C6": -0.29, "C8": -0.22, "C10": -0.3}, "work_function_eV": {"clean": 4.84, "with_it": 4.1}, "d_band_centre_of_the_bonded_atoms_when_clean_eV": -0.21, "largest_move_of_a_slab_atom_Å": 0.2, "wavenumbers_cm-1": "373i 155 197 221 293 336 350 401 439 503 524 545 665 705 794 845 854 890 926 928 984 1010 1034 1054 1146 1203 1224 1247 2766 2894 2975 2997 3059", "structure_Å": "O1 0.00 0.00 1.51; C2 -0.10 -1.23 2.19; H3 -0.48 -1.10 3.21; C4 -1.53 -2.43 1.68; H5 -2.31 -2.09 2.39; C6 -0.84 -3.73 2.03; H7 -1.33 -4.43 2.71; C8 0.63 -3.56 2.23; H9 1.13 -4.13 3.02; C10 1.02 -2.17 1.90; H11 2.03 -1.83 2.26; Mo(s) -0.22 -1.69 -0.02; Mo(s) -1.29 0.94 0.03; Mo(s) 1.57 0.85 0.05; Mo(s) -2.06 -4.21 0.07; Mo(s) -3.01 -1.71 0.03; Mo(s) 0.62 -4.33 0.19; Mo(s) 2.53 -1.79 0.03"}}, "run_times": ["a search for a fragment's poses with the learned potential PET-MAD (75 atoms): 327 s on 16 vCPUs (AMD EPYC).", "a search for a step's saddles with the learned potential PET-MAD (75 atoms): 752 s on 16 vCPUs (AMD EPYC).", "rev-vdW-DF2 search for a saddle and its ends in our DFT code, with the learned potential PET-MAD choosing the steps (75 atoms): 826 s on 16 vCPUs (AMD EPYC).", "rev-vdW-DF2 relaxation of a slab in our DFT code (64 atoms): 29 s on 16 vCPUs (AMD EPYC).", "rev-vdW-DF2 single point on a slab in our DFT code, with a search for lower electronic states, 3 runs (64 to 75 atoms): 19 to 317 s each on 16 vCPUs (AMD EPYC).", "r²SCAN+rVV10 single point on a slab in our DFT code, with a search for lower electronic states, 2 runs (64 to 75 atoms): 123 to 159 s each on 16 vCPUs (AMD EPYC).", "optB88-vdW single point on a slab in our DFT code, with a search for lower electronic states, 2 runs (64 to 75 atoms): 37 to 81 s each on 16 vCPUs (AMD EPYC).", "RPBE single point on a slab in our DFT code, with a search for lower electronic states, 2 runs (64 to 75 atoms): 32 to 64 s each on 16 vCPUs (AMD EPYC).", "searches for saddles and their ends with a learned potential, and not DFT (75 atoms): 22 s on one shared H100.", "rev-vdW-DF2 force constants of an adsorbate by finite differences in our DFT code, 2 runs (75 atoms): 610 to 637 s each on 16 vCPUs (AMD EPYC)."]}